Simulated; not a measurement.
{"formula": "Si", "space_group": "Fd-3m", "property": "the electronic and static permittivities, Born charges and optical vibrations at Γ", "method": {"name": "the dielectric response, starting from the crystal as relaxed in B3LYP", "program": "our DFT code", "run_in": "B3LYP", "by_quantity": ["birefringence: B3LYP, of the electrons alone, at long wavelengths; in size", "refractive index: B3LYP, of the electrons alone, at long wavelengths"], "in_general": "Perturbation theory gives the electronic permittivity and, except in most magnets, the Born charges. Where it can't take the ground state's functional, another stands in. Harmonic vibrations give the ions' part. Against measurements, r²SCAN's electronic permittivity was typically 5% off (HSE06's 2%), at worst 31% high or 66% low, and the top frequency 3%. Across 120 crystals, r²SCAN's static permittivity was typically 4% off below 20, and 21% above. Our DFT code gives the electrons' response and force constants. A repeat uses VASP. Our own scripts take slopes where runs give only forces or Berry phases, impose symmetry and sum rules, find the modes, and apply Gonze and Lee's formulas."}, "notes": ["The Born charges are zero by symmetry."], "caution": "Some of these results are doubtful; see the notes after them.", "structure": {"origin_choice": 2, "cell": {"a": 5.486}, "sites": [["Si", "8a", 0.125, 0.125, 0.125]], "relaxed_in": "B3LYP", "starting_structure": "a measured one from the Crystallography Open Database"}, "values": {"electronic_permittivity": 10.88, "static_permittivity": 10.9, "refractive_index": 3.298, "birefringence": 0, "lowest_optical_vibration_at_Γ_in_cm⁻¹": 518, "highest_vibration_at_Γ_without_the_longitudinal_shift_in_cm⁻¹": 518, "highest_vibration_at_Γ_with_the_longitudinal_shift_in_cm⁻¹": 518}, "notes_on_the_results": {"notes": ["Our DFT code calculated the response to a field and the vibrations at Γ by perturbation theory in B3LYP, for the relaxed crystal. The field's k-mesh was a little too coarse. So the response is corrected by two thirds of the change that r²SCAN shows from that mesh to a converged one, since HSE06's electronic permittivity changed by about that share in our tests. Uncorrected, its mean is 10.57.", "Electronic permittivity ε∞, with the ions held: 10.88. Well below the gap and above the vibrations, the mean gives a refractive index of 3.298.", "No vibration is polar, so the static permittivity is the same.", "Optical vibrations at Γ in cm⁻¹: 518 (×3)."], "on_the_method": {"caveats": ["Our DFT code calculated the response to a field and the vibrations at Γ by perturbation theory in B3LYP, for the relaxed crystal. The field's k-mesh was a little too coarse. So the response is corrected by two thirds of the change that r²SCAN shows from that mesh to a converged one, since HSE06's electronic permittivity changed by about that share in our tests."]}}, "run_times": {"this_calculation": ["Our DFT code, B3LYP DFPT Γ-point phonons with their ground state (2 atoms, 7×7×7 k-mesh): 11 s on 16 vCPUs (Intel Xeon).", "Our DFT code, B3LYP single point (2 atoms, 5×5×5 k-mesh): 2 s on 16 vCPUs (Intel Xeon).", "Our DFT code, B3LYP DFPT permittivity and Born charges with their ground state, 2 runs (2 atoms): 6 s (5×5×5 k-mesh) and 56 s (432 k-points) on 16 vCPUs (Intel Xeon).", "Our DFT code, r²SCAN DFPT permittivity and Born charges with their ground state, 2 runs (2 atoms): 4 s (432 k-points) and 7 s (7×7×7 k-mesh, 8×8×8 k-mesh for the field's response in a reduced basis) on 4 vCPUs (Intel Xeon).", "Together these used 21 vCPU-minutes."]}}